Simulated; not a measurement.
{"formula": "Sc5Co2In4", "space_group": "Pbam", "property": "Bader charges", "method": {"name": "r²SCAN, with Bader's analysis of the density", "program": "our DFT code", "known_error": "In our tests on over 100 crystals, our DFT code's and VASP's mean charges of an element differed by 0.01 e in the median, and by about 0.3 e at most, in perchlorates, where our DFT code's match a calculation with all the electrons."}, "notes": ["Sites are numbered by element in the order of the structure's list, and are given only where an element's atoms differ by 0.05 e or more.", "A Bader charge is not an oxidation state: in a salt it's usually smaller, and in an alloy it also counts how the atoms share the space.", "Our own script averages the atoms' charges, and gives any maximum of the density on a bond between two like atoms of a non-metal or metalloid to those atoms.", "Electrons between the atoms, as in an electride, count as an atom's unless the density has a maximum there.", "The remaining notes are on the crystal's structure and ground state.", "r²SCAN puts the magnetic metals Cr, Fe and Co too low in energy beside many of their compounds, so one that has been made can seem unstable, most of all where that element is among its competing phases.", "r²SCAN can give a metal moments that are too large, or that the real one lacks, and can choose the wrong order."], "values": {"mean_charges_e": {"Sc": 1.4, "Co": -1.42, "In": -1.04}, "charges_of_unlike_sites_e": {"Sc1": 1.31, "Sc2": 1.37, "Sc3": 1.47, "In1": -0.95, "In2": -1.13}, "mean_basin_volumes_Å3": {"Sc": 12.3, "Co": 20.7, "In": 28.5}}, "structure": {"cell": {"a": 7.586, "b": 17.343, "c": 3.301}, "sites": [["Sc", "2a", 0, 0, 0], ["Sc", "4g", 0.1254, 0.4119, 0], ["Sc", "4g", 0.244, 0.7216, 0], ["Co", "4h", 0.0371, 0.306, 0.5], ["In", "4h", 0.0677, 0.8475, 0.5], ["In", "4h", 0.2007, 0.5691, 0.5]], "relaxed_in": "r²SCAN", "starting_structure": "a calculated one from the Materials Project"}, "ground_state": {"method": "r²SCAN", "program": "our DFT code", "energy_above_hull_meV_per_atom": 2, "magnetic_order": "antiferromagnetic"}, "run_times": {"this_property": ["Our DFT code, r²SCAN single point with Bader charges (22 atoms, 220 k-points, spin-polarised): 2.6 min on 16 vCPUs (AMD EPYC)."]}}